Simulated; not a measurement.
{"material": "amorphous Y₀.₆Ga₀.₄O₁.₅ on Si", "family": "amorphous insulators on silicon, germanium and other cubic channels", "design": {"channel": "Si", "host": "Y", "guest": "Ga", "share": 0.4, "nitrogen": 0}, "what": "band alignment of amorphous Y₀.₆Ga₀.₄O₁.₅ and Si(001), as the mean of 10 stacks", "method": "A stack is periodic, with two abrupt interfaces on Si(001), and has no native oxide, interlayer, hydrogen or fixed charge. The insulator has just enough extra anions to take the electrons of the faces' cut bonds. The insulator was melted and quenched between the faces by the learned potential PET-MAD, with every mass set to 25 u, under restraints that keep the channel whole, its back bonds free of anions, the anions apart and the film unpolarised. Then r²SCAN relaxed it for up to about eight steps at one k-point, with the channel's inner planes held, and lined up the two sides by the potentials at their atoms. The insulator's edges are medians over 6 cells of the glass alone, which PET-MAD quenched and r²SCAN relaxed. They are from PBE0 with 1/ε∞ of exact exchange, in one snapshot of PET-MAD's zero-point and 300 K vibrations. The channel's edges are HSE06's at r²SCAN's lattice, with the valence edge raised as spin–orbit coupling raises r²SCAN's. The code is our DFT code, but for the channel's lattice and spin–orbit shift and the glass's ε∞, which are VASP's. The optical permittivity is from r²SCAN in VASP.", "check_against_measurements": {"summary": "This method failed its check, against internal photoemission from one group on 12 channels and photoemission from seven groups on silicon. Between channels, a change in the insulator's conduction edge over the channel's valence edge was 0.68 eV off (root mean square), where 0.5 was allowed and predicting no change gives 0.70. A change of insulator was 0.69 eV off for electrons, against 0.64, and 0.87 for holes, against 0.92. Without silica, both were about twice as far off as predicting no change. Against internal photoemission, the conduction edges of insulators other than silica lay 0.5 eV too low on silicon, on average, and 0.5 eV too high on germanium. Barriers for holes were 0.7 eV too high on average, and Al₂O₃'s and HfO₂'s on silicon 0.9 to 2.3 eV too high. Nine of the alloy channels weren't compared, SiGe among them. The channel's gap, which the barrier for electrons subtracts, is unchecked, as are the density, the permittivity and the bonds.", "properties": {}}, "caveats": ["The potential feels no long-range field, and it sets where the ions near the interface end up, and so the interface's dipole. Melting eight pairs again in r²SCAN moved their mean barriers by up to 0.7 eV, and the standard errors leave that out.", "A stack has a gap if r²SCAN gives it over 0.3 eV at its one k-point. The others are averaged in, and the mean is unsound if they are the majority.", "By our own rule, a cell is partly crystallised if its cations' strongest Bragg peak is over half a perfect crystal's. Glassy ones have 0.15 to 0.4 of it, and some lie between.", "The hybrid's gaps of these glasses can miss those of real films by about 2 eV either way. Silica's is 9.9 eV against a measured 8.9 (Afanas'ev and Stesmans, 2000)."], "against_photoemission": "This very pair wasn't compared. In the check's Y₂O₃ on Si, the insulator's conduction edge over the channel's valence edge is 0.13 eV below the median of 2 series of measurements (whose values span 0.4 eV), and the barrier for holes is 0.14 eV below the median of 2 series of measurements (whose values span 0.8 eV). This design may miss by another amount.", "percent_of_stacks_with_a_gap": 100.0, "channel_gap_ev": 1.117, "values": {"electron_barrier_ev": 1.019, "hole_barrier_ev": 3.346, "insulator_gap_ev": 5.481, "density_g_cm3": 5.062, "optical_permittivity": 3.655}, "standard_errors_of_sampling": {"electron_barrier_ev": 0.113, "hole_barrier_ev": 0.107, "insulator_gap_ev": 0.059, "density_g_cm3": 0.038, "optical_permittivity": 0.024}, "standard_deviation_between_stacks_ev": 0.327, "with_the_glass_edges_from": {"r2scan": {"electron_barrier_ev": 0.394, "hole_barrier_ev": 2.166}, "hse06": {"electron_barrier_ev": 0.704, "hole_barrier_ev": 2.905}, "dielectric_dependent_pbe0_at_rest": {"electron_barrier_ev": 1.133, "hole_barrier_ev": 3.464}}, "partly_crystallised_but_counted_with_the_rest": {"stacks": "0 of 10", "cells_of_the_glass": "0 of 6"}, "definitions": "The barrier for holes is the channel's valence edge less the insulator's, and that for electrons is the insulator's conduction edge less the channel's. By our own rule, the glass's valence edge passes over one filled level for every 20 anions, which in oxides usually puts it 0.2 to 0.7 eV under the highest, and with nitrogen can put it further. Its conduction edge passes over up to as many empty levels that are spread over fewer than ten atoms.", "run_times": ["r²SCAN and HSE06 on the channel's crystal in our DFT code (8 atoms): 26 s on 16 vCPUs (Intel Xeon).", "melt, quench and vibrations of the glass with PET-MAD, 6 runs (105 atoms): 2,072 to 2,583 s each on 4 vCPUs (AMD EPYC).", "r²SCAN relaxation of the glass in our DFT code, 6 runs (105 atoms): 153 to 570 s each on 16 vCPUs (AMD EPYC, Intel Xeon).", "levels of the glass in our DFT code, once with HSE06 and twice with dielectric-dependent PBE0, 6 runs (105 atoms): 259 to 563 s each on 16 vCPUs (AMD EPYC, Intel Xeon).", "melt and quench of the insulator on the channel with PET-MAD, 10 runs (224 atoms): 663 to 2,727 s each on 16 vCPUs (AMD EPYC, Intel Xeon).", "r²SCAN relaxation of the stack in our DFT code, 10 runs (224 atoms): 128 to 267 s each on 16 vCPUs (AMD EPYC, Intel Xeon)."]}